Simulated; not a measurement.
{"formula": "Tl2PuS3", "space_group": "P2_1/m", "property": "refractive index and optical absorption", "method": {"name": "r²SCAN+rVV10 by independent particles, moved to HSE06's gap, without excitons, local fields, phonons or spin–orbit coupling", "program": "dft", "known_error": "We have no test on magnets, and in our tests on 54 other crystals with direct gaps over 1.2 eV, it missed the refractive index measured below the gap by 3% on average."}, "notes": ["Spin–orbit coupling, which is left out, splits a partly filled f shell, and may change the gap and this spectrum markedly.", "The onsets share the error of HSE06's gap. We have no test on such magnets, and in our tests on four magnetic dioxides of actinides HSE06 missed the measured gap by 0.3 eV on average.", "The remaining notes are on the crystal's structure and ground state.", "A partly filled 5f shell has several states in r²SCAN, and a calculation can end in one that is up to 0.1 eV per atom above the lowest, with another gap and another ranking of the magnetic orders.", "r²SCAN puts the filled 5f levels of plutonium too high and the empty ones too low, so the real gap may be much wider than r²SCAN's.", "r²SCAN+rVV10 can choose the wrong magnetic order, or give one to a crystal that really has none."], "caution": "Some of these results are doubtful; see the notes after them.", "structure": {"cell": {"a": 7.864, "b": 4.08, "c": 10.28, "beta": 94.48}, "sites": [["Tl", "2e", 0.0628, 0.25, 0.1643], ["Tl", "2e", 0.7579, 0.25, 0.5049], ["Pu", "2e", 0.4197, 0.25, 0.8328], ["S", "2e", 0.1314, 0.25, 0.6903], ["S", "2e", 0.4551, 0.25, 0.3], ["S", "2e", 0.6932, 0.25, 0.0164]], "relaxed_in": "r²SCAN+rVV10", "starting_structure": "a calculated one from the Open Quantum Materials Database"}, "values": {"refractive_index_at_long_wavelengths": 3.03, "electronic_permittivity": 9.16, "refractive_index_at_589_nm": 3.24, "refractive_index_at_589_nm_by_polarisation": {"at 22° from c": 2.96, "at 17° from a": 3.04, "along b": 3.71}, "birefringence_at_long_wavelengths": 0.276, "birefringence_at_589_nm": 0.752, "abbe_number": null, "onset_of_direct_absorption_at_1_per_μm_eV": 1.09, "onset_above_band_gap_eV": 0.15, "onset_of_direct_absorption_at_10_per_μm_eV": 1.63, "direct_absorption_at_589_nm_per_μm": 23, "efficiency_of_an_ideal_solar_cell_0.5_μm_thick_by_direct_absorption_percent": 26.7}, "ground_state": {"method": "r²SCAN+rVV10", "program": "dft", "energy_above_hull_meV_per_atom": 25, "magnetic_order": "antiferromagnetic"}, "notes_on_the_results": {"notes": ["Every transition is moved up by 0.53 eV, which makes the least direct gap 1.03 eV, as in HSE06. The band gap in HSE06 is 0.94 eV, and without phonons nothing is absorbed between the two.", "The transition across r²SCAN+rVV10's least direct gap is forbidden or nearly so: its Kane energy 2|p|²/m is under 0.01 eV. The first transition at that point whose mean Kane energy is 1 eV or more lies 2.24 eV higher.", "The polarisations' onsets lie close together: their spread, from where one reaches 1 per μm to where all do, is 0.07 eV.", "Up to 8 eV, the mean ε₂, smoothed by 0.1 eV, has peaks of 5.9 at 2.1 eV and 11 at 5.7 eV.", "Light of 589 nm lies above the direct gap, so the index there is the real part of a complex one, which we haven't tested and which can change fast with the wavelength. The mean index doesn't rise from 656 nm to 486, where it is 3.11 and 2.81, so it has no Abbe number.", "Sunlight (AM1.5G) offers 51.4 mA/cm² above the band gap of 0.94 eV, of which a film 500 nm thick on a mirror, with no reflection at its front, absorbs 44.6 by direct transitions. With only the radiative loss of a perfect absorber with that gap, a film's efficiency would be 26.7%. That is as uncertain as the absorption near the edge.", "The shift exceeds the gap that it corrects, so the strength of the absorption near the edge is uncertain. Where that absorption is strong, the index is uncertain too, even at long wavelengths. In a magnet one shift for all transitions is crude, and those within an ion's own shell, which colour many such crystals, are missing. With Tl and Pu, spin–orbit coupling could lower the edge by anything from almost nothing to about 1.2 eV, and no value from this spectrum is corrected for that. If p, d or f levels of Tl and Pu form a band edge, spin–orbit coupling mixes them, which can brighten a weak or forbidden transition, though not one that parity forbids. r²SCAN+rVV10 misplaces the f levels of Pu, so the transitions from or to them are unreliable.", "The remaining notes are on the crystal's structure and ground state.", "The ground state's moments on plutonium are the spins alone, without the orbital moments that spin–orbit coupling brings. The real moments on plutonium, and their order, may be quite different, or they may vanish."]}, "run_times": {"this_property": ["HSE06 single point with band energies, 2 runs (24 atoms, 15 k-points, bands at 9 k-points, spin-polarised): 20 to 24 min each on 32 vCPUs (Intel Xeon).", "PBEsol+U single point, 2 runs (24 atoms, 4 k-points, spin-polarised): 19 to 65 s each on 4 vCPUs (Intel Xeon).", "PBEsol+U search for the lowest filling of the orbitals (24 atoms, 4 k-points, spin-polarised, light settings): 11 min on 4 vCPUs (Intel Xeon).", "r²SCAN+rVV10 single point with independent-particle optics, 2 runs (24 atoms, 60 k-points, spin-polarised): 2.2 min (1 k-point for the optics, 85 empty bands) and 48 min (165 empty bands, k·p interpolation between the k-points) on 16 vCPUs.", "Together these used 38 vCPU-hours."]}}